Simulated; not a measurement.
{"formula": "Sr3HgPtO6", "space_group": "R-3c", "property": "spin–orbit splittings at the band edges", "method": {"name": "r²SCAN with spin–orbit coupling", "program": "dft", "known_error": "In our tests on 11 semiconductors with no atom heavier than tellurium, r²SCAN's split-off energies were typically 5% under the measured ones (in Carrier and Wei, arXiv:cond-mat/0403409), while its gaps are usually too narrow, and its spin splittings have had only one test against measurement (Sakano et al., arXiv:1205.3005)."}, "notes": ["The bands, and so the gap, were made self-consistent with spin–orbit coupling, with no atom moved.", "The crystal has an inversion, which with time reversal keeps every level twofold, so no band's spins are split.", "Coordinates of k are in the reciprocal axes of the conventional cell.", "The remaining notes are on the crystal's structure and ground state.", "In our tests on compounds of Rh, Ir, Pd, Pt or Au with oxygen or a halogen, the gap in r²SCAN was typically 30 to 50% narrower than HSE06's, which may itself be too wide."], "structure": {"cell": {"a": 9.581, "c": 12.023}, "sites": [["Sr", "18e", 0.3621, 0, 0.25], ["Hg", "6a", 0, 0, 0.25], ["Pt", "6b", 0, 0, 0], ["O", "36f", 0.0217, 0.1799, 0.3984]], "relaxed_in": "r²SCAN", "starting_structure": "a guess, made by putting other elements into another crystal's structure, and relaxing or resizing it with learned potentials"}, "values": {"r²SCAN_gap_without_the_coupling_eV": 1.48, "r²SCAN_gap_with_the_coupling_eV": 1.41, "valence_top_at": "zone-boundary point k = (0, 0.5, 1)", "conduction_bottom_at": "Γ", "valence_spin_splitting_meV": 0, "valence_spin_splitting_coefficient_α_eV_Å": 0, "conduction_spin_splitting_meV": 0, "conduction_spin_splitting_coefficient_α_eV_Å": 0}, "ground_state": {"method": "r²SCAN", "program": "dft", "energy_above_hull_meV_per_atom": 0, "magnetic_order": "none"}, "notes_on_the_results": {"notes": ["Without the coupling, neither edge is a threefold level that lies clear of the other bands, so no split-off energy is given."]}, "run_times": {"this_property": ["r²SCAN+SOC single point with band energies (22 atoms, 32 k-points, with a search for the band edges over many further k-points): 26 s on 16 vCPUs (Intel Xeon)."]}}